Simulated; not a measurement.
{"series": "Guests put into the same voids of amorphous Mo₂C, in which only the guest changes", "guest": "Nb", "host": "amorphous Mo₂C", "what": "One extra Nb atom, put in turn into each cell's roomiest void and the roomiest that lies 4.5 Å or more from that, and the lowest way that was found out of the place in which it comes to rest. That can be the site of a host atom, which it has pushed away. These are single hops, often uphill or with neighbours moving too, and not a path across the film.", "method": "Plane-wave PAW DFT in our DFT code, in neutral cells at the host's own lattice, with a Gaussian smearing of 0.1 eV and no vibrational terms. r²SCAN relaxed the atoms to about 0.025 eV/Å, and ran climbing-image elastic bands to 0.06, at the one k-point (¼, ¼, ¼) and without the program's default test that a top has only one unstable direction. Its energies are single points with a search for lower electronic states, on a shifted 2×2×2 mesh, with a smooth cutoff centred on 510 eV, and are extrapolated to no smearing. PBEsol and RPBE have the same structures, scaled to the host's volume in that functional, with no relaxation or search of their own, so a very low barrier can come out negative. They start from r²SCAN's state, or for a foreign guest from V to Ni afresh, with a moment on it.", "search": "The learned potential PET-MAD-S 1.6 let the guest fall, up to six times, to any lower state that it found within 2 Å or behind a barrier under 0.3 eV. It then pulled it in up to 16 directions until it rested in a well 2 Å or more away, and relaxed up to six of those paths. r²SCAN ran up to four of the lowest. From r²SCAN's start, another learned potential then made bands to up to 32 points around the guest, and r²SCAN ran up to three of the lowest. Where r²SCAN met a lower start, both searches proposed again from there, for up to six rounds in all. r²SCAN's lowest band from the last start that moves the guest 1.8 Å or more is given, with any that ends in a well preferred.", "definitions": "The solution energy is the cell's with the guest, less the host's and that of an atom of the guest's element. Where the host relaxed to a lower state once the guest was taken out, that state is the reference (host_settled_by_eV). The barrier is the path's top over its start, and the top over the element is the sum of those two. Any settling of the glass along the path counts in its top and end. An element's reference is its crystal, relaxed in each functional: body-centred cubic Nb. A rate is (kT/h) exp(−barrier/kT), with that prefactor assumed, for a guest that is already at the start. It ignores the hop back, and so is no rate of diffusion. Neighbours lie within 0.45 Å of the sum of the two covalent radii. Charges and volumes are Bader's, and are null where the program warned of unstable basins at or beside the guest, and for Be, whose charges proved erratic. Moments are Hirshfeld's, and in a host that is otherwise no magnet a small one on the cell alone may be an artefact. atoms_near lists those within 3.6 Å of the guest, by their x, y and z from it in Å. band is at the one k-point, and gives each image's distance of the guest from its start in Å, and its energy in eV. Of the other bands, an unfinished one was usually stopped as too high, so its top is no saddle, and one to no well ends under 0.05 eV below its top. band's_warnings are the program's own codes. estimated_change_at_a_relaxed_volume_eV comes from the pressures and the bulk modulus, and isn't included in any value.", "lab_check": "This missed its check. It rests on three loose measurements of Cu's activation energy, with a mark of 25% on average. The last probably includes the energy of solution, and our mean top over the element is 58% under it. We found no value that we could use for amorphous Ta–N, Ta–Si–N, Ti–Si–N, W–N or a carbide. In 32 scored cases in metallic glasses the same barrier was on average 53% off, and too low in all. So these single hops' barriers and rates shouldn't be taken for those of long-range diffusion. No solution energy was checked.", "known_errors": "Sites differ, so in nitrides and carbides a case's mean solution energy has a standard error of about 0.24 eV (34% of its typical size), and its mean barrier one of 0.23 eV (18%). In other hosts those are 0.16 eV (26%) and 0.18 eV (16%). A missed path leaves a barrier too high, and a missed site leaves a solution energy too high and usually its barrier too low. A settling of the glass that no run exposed counts as binding, and leaves a solution energy too low. The later rounds of the search lowered the first round's top by over 0.1 eV in 161 of 791 voids. In 5% of hops the motion across the top is chiefly the host's, so the barrier of the guest's own step may differ. In 15 cases, a search twice as hard from another seed moved 90 solution energies by a mean of 0.24 eV (31% of their mean size): 22 down and 14 up by over 0.1 eV, and at worst by 2.0. It moved 88 barriers by a mean of 0.29 eV (22% of their mean size): 22 down and 24 up by over 0.1 eV, and at worst by 2.5. It moved those 15 cases' mean barriers by a mean of 0.16 eV (12% of their mean size). Going from the one k-point to the mesh moved 1309 barriers of voids and vacancies by a mean of 0.05 eV (5% of their mean size), and a 3×3×3 mesh then moved 16 voids' barriers by a mean of 0.02 eV (1% of their mean size). VASP's r²SCAN, on the same structures, differed from 23 barriers by a mean of 0.005 eV (0.5% of their mean size). The test of a top's order left 13 voids' barriers unchanged, 12 of them in metallic glasses. Three more, in trial cells of nitrides, gave no comparison, as the repeat found a lower start. No larger cell was tried.", "the_host": {"cells": "3 periodic cells with no surface, chosen from four or five for a low energy and no strong Bragg peak, though so small a cell can be partly ordered or demixed. Learned potentials quenched them from the melt (NEP89, under 1 GPa, at about 40 and 200 K/ps). The learned PET-MAD-S 1.6 annealed each briefly and kept whichever of 470 or more local disturbances, swaps of unlike atoms among them, lowered it, and r²SCAN relaxed it to about zero stress. Such a glass can still settle further, and a deposited film can be more porous, less pure or crystalline.", "atoms_in_a_cell": {"C": 36, "Mo": 72}, "in_r²SCAN_without_spin": {"density_g_cm3": 9.02, "one_cell's_rough_bulk_modulus_GPa": 280, "states_at_the_Fermi_level_per_eV_and_atom": 0.53, "mean_Bader_charges_e": {"C": -1.48, "Mo": 0.74}}}, "over_the_voids": {"solution_energy_eV": {"count": 6, "mean": {"PBEsol": 0.44, "RPBE": 0.53}, "r²SCAN's_range": [-0.53], "r²SCAN's_standard_error": 0.44, "methods'_agreement_beyond_0.05_eV": {"on_each_member's_sign": {"agree": 6, "disagree": 0}, "on_each_pair's_order": {"agree": 14, "disagree": 1}}}, "barrier_eV": {"count": 6, "mean": {"r²SCAN": 2.6, "PBEsol": 2.66, "RPBE": 2.49}, "r²SCAN's_standard_error": 0.38, "methods'_agreement_beyond_0.05_eV": {"on_each_member's_sign": {"agree": 6, "disagree": 0}, "on_each_pair's_order": {"agree": 14, "disagree": 0, "too_close_to_tell": 1}}}, "top_over_the_element_eV": {"count": 6, "mean": {"r²SCAN": 3.1, "PBEsol": 3.09, "RPBE": 3.02}, "r²SCAN's_range": [2.51], "r²SCAN's_standard_error": 0.15, "methods'_agreement_beyond_0.05_eV": {"on_each_member's_sign": {"agree": 6, "disagree": 0}, "on_each_pair's_order": {"agree": 12, "disagree": 2, "too_close_to_tell": 1}}}}, "voids": [{"cell": 1, "solution_energy_eV": {"r²SCAN": -0.29, "PBEsol": -0.14, "RPBE": -0.16}, "barrier_eV": {"r²SCAN": 2.8, "PBEsol": 2.69, "RPBE": 2.74}, "top_over_the_element_eV": {"r²SCAN": 2.51, "PBEsol": 2.55, "RPBE": 2.58}, "end_over_start_eV": {"r²SCAN": 2.38, "PBEsol": 2.47, "RPBE": 2.32}, "log10_of_the_hop's_rate_per_s": {"100 °C": {"r²SCAN": -24.9, "PBEsol": -23.5, "RPBE": -24.1, "spread": 1.4}, "400 °C": {"r²SCAN": -7.8, "PBEsol": -7.0, "RPBE": -7.4, "spread": 0.8}}, "in_r²SCAN": {"start's_distance_from_the_void_Å": 1.3, "at_the_start": {"neighbours": {"C": {"count": 2, "shortest_Å": 2.18, "mean_Å": 2.19}, "Mo": {"count": 11, "shortest_Å": 2.66, "mean_Å": 3.01}}, "charge_e": 1.03, "volume_Å³": 14.2, "moment_μB": 0.0, "atoms_near": "C -0.89 -1.48 -1.33; C -1.00 1.94 0.07; Mo -2.52 0.42 0.74; Mo 1.11 0.71 2.32; Mo 2.37 -0.15 -1.30; Mo 1.20 2.62 0.03; Mo 0.01 -0.43 -2.86; Mo 0.99 -2.61 -0.78; Mo -1.45 1.79 -1.94; Mo -1.93 -2.41 0.20; Mo 2.63 -1.09 1.55; C -2.34 -1.14 2.09; Mo -1.08 2.54 2.06; C -0.27 -3.36 1.04"}, "host_atoms_displaced_over_1_Å_at_the_start": {"C": 2, "Mo": 2}, "rise_in_the_cell's_pressure_on_insertion_GPa": 3.72, "estimated_change_at_a_relaxed_volume_eV": {"solution_energy": -0.21, "barrier": 0.05}, "at_the_top": {"neighbours": {"C": {"count": 5, "shortest_Å": 2.2, "mean_Å": 2.45}, "Mo": {"count": 11, "shortest_Å": 2.62, "mean_Å": 3.05}}, "charge_e": 1.25, "volume_Å³": 13.1, "moment_μB": 0.0, "atoms_near": "C 0.03 -1.89 -1.12; C 1.62 1.02 -1.26; C 0.86 1.33 1.71; Mo -0.59 2.46 0.70; C -2.25 1.26 0.58; Mo 1.71 -0.99 -1.92; Mo -0.60 -0.06 2.70; C 2.35 -1.39 0.47; Mo -1.30 -2.51 0.31; Mo 2.71 0.70 0.57; Mo -1.54 -1.01 -2.38; Mo 0.03 1.50 -2.68; Mo 1.31 -1.74 2.26; C -2.81 -1.81 -0.77; Mo -2.88 1.26 -1.40; Mo -3.26 -0.53 1.09; Mo 1.50 -3.22 -0.20"}, "moving_most_across_the_top": "C, 2.6 Å from the guest", "at_the_end": {"neighbours": {"C": {"count": 4, "shortest_Å": 2.16, "mean_Å": 2.21}, "Mo": {"count": 11, "shortest_Å": 2.71, "mean_Å": 3.04}}, "charge_e": 1.43, "volume_Å³": 12.3, "moment_μB": 0.0}, "jump_Å": 2.41, "neighbours_left_behind": 7, "other_atoms_that_moved_over_1_Å": ["Mo 1.7", "C 1.4", "Mo 1.3", "Mo 1.3", "Mo 1.2", "Mo 1.2"], "band": [[0.0, 0.0], [0.7, 1.17], [0.9, 2.43], [1.0, 2.02], [1.3, 2.06], [1.2, 2.1], [1.4, 2.6], [1.8, 2.85], [2.0, 2.57], [2.2, 2.5], [2.4, 2.33]], "other_bands'_tops_eV": ["3.53 (unfinished)", "3.55 (unfinished)", "3.69 (unfinished)", "4.39 (unfinished)"], "moved_with_spin": false, "rise_in_the_cell's_pressure_from_start_to_top_GPa": -0.49}}, {"cell": 1, "solution_energy_eV": {"r²SCAN": 0.24, "PBEsol": 0.31, "RPBE": 0.37}, "barrier_eV": {"r²SCAN": 2.63, "PBEsol": 2.7, "RPBE": 2.48}, "top_over_the_element_eV": {"r²SCAN": 2.87, "PBEsol": 3.01, "RPBE": 2.86}, "end_over_start_eV": {"r²SCAN": 0.4, "PBEsol": 0.42, "RPBE": 0.36}, "log10_of_the_hop's_rate_per_s": {"100 °C": {"r²SCAN": -22.6, "PBEsol": -23.5, "RPBE": -20.7, "spread": 2.8}, "400 °C": {"r²SCAN": -6.5, "PBEsol": -7.1, "RPBE": -5.5, "spread": 1.6}}, "in_r²SCAN": {"start's_distance_from_the_void_Å": 0.6, "at_the_start": {"neighbours": {"C": {"count": 3, "shortest_Å": 2.19, "mean_Å": 2.37}, "Mo": {"count": 10, "shortest_Å": 2.58, "mean_Å": 2.83}}, "charge_e": 0.94, "volume_Å³": 13.2, "moment_μB": 0.0, "atoms_near": "C -0.22 2.14 -0.39; C 0.94 -1.98 -0.95; C -0.28 -1.62 1.92; Mo 0.95 0.11 2.40; Mo 2.19 -0.17 -1.44; Mo -1.24 -2.33 0.00; Mo -1.94 -0.07 1.91; Mo -0.38 -1.38 -2.44; Mo -2.30 1.62 -0.51; Mo 1.79 2.25 0.28; Mo 0.18 1.79 -2.38; Mo 1.70 -2.25 1.03; Mo -0.79 2.65 1.57; C -2.91 -1.28 0.37"}, "host_atoms_displaced_over_1_Å_at_the_start": {"C": 1}, "rise_in_the_cell's_pressure_on_insertion_GPa": 3.45, "estimated_change_at_a_relaxed_volume_eV": {"solution_energy": -0.18, "barrier": -0.12}, "at_the_top": {"neighbours": {"C": {"count": 3, "shortest_Å": 2.17, "mean_Å": 2.28}, "Mo": {"count": 10, "shortest_Å": 2.6, "mean_Å": 2.93}}, "charge_e": 1.15, "volume_Å³": 13.1, "moment_μB": 0.0}, "moving_most_across_the_top": "C, 6.5 Å from the guest", "at_the_end": {"neighbours": {"C": {"count": 3, "shortest_Å": 2.1, "mean_Å": 2.19}, "Mo": {"count": 14, "shortest_Å": 2.76, "mean_Å": 3.16}}, "charge_e": 1.36, "volume_Å³": 13.1, "moment_μB": 0.0}, "jump_Å": 2.33, "neighbours_left_behind": 5, "other_atoms_that_moved_over_1_Å": ["Mo 2.6", "Mo 2.4", "Mo 2.1", "C 1.1"], "band": [[0.0, 0.0], [0.2, 0.7], [0.6, 1.6], [1.1, 2.0], [1.6, 2.41], [1.8, 2.56], [2.0, 2.14], [2.1, 1.7], [2.2, 1.14], [2.3, 0.6], [2.3, 0.35]], "other_bands'_tops_eV": ["3.66 (unfinished)", "4.98 (unfinished)", "7.32 (unfinished)"], "moved_with_spin": false, "rise_in_the_cell's_pressure_from_start_to_top_GPa": 0.98}}, {"cell": 2, "barrier_eV": {"PBEsol": 1.2, "RPBE": 1.24}, "end_over_start_eV": {"PBEsol": 0.32, "RPBE": 0.46}, "log10_of_the_hop's_rate_per_s": {"100 °C": {"r²SCAN": -5.7, "PBEsol": -3.3, "RPBE": -3.8, "spread": 2.4}, "400 °C": {"r²SCAN": 2.9, "PBEsol": 4.2, "RPBE": 3.9, "spread": 1.3}}, "in_r²SCAN": {"start's_distance_from_the_void_Å": 1.7, "at_the_start": {"neighbours": {"C": {"count": 2, "shortest_Å": 2.25, "mean_Å": 2.33}, "Mo": {"count": 11, "shortest_Å": 2.5, "mean_Å": 3.02}}, "charge_e": 0.89, "volume_Å³": 14.6, "moment_μB": 0.0}, "host_atoms_displaced_over_1_Å_at_the_start": {"C": 1, "Mo": 3}, "rise_in_the_cell's_pressure_on_insertion_GPa": 4.0, "estimated_change_at_a_relaxed_volume_eV": {"solution_energy": -0.23, "barrier": -0.01}, "at_the_top": {"neighbours": {"C": {"count": 2, "shortest_Å": 2.4, "mean_Å": 2.57}, "Mo": {"count": 10, "shortest_Å": 2.37, "mean_Å": 2.87}}, "charge_e": 0.64, "volume_Å³": 14.9, "moment_μB": 0.0}, "moving_most_across_the_top": "the guest", "at_the_end": {"neighbours": {"C": {"count": 3, "shortest_Å": 2.26, "mean_Å": 2.4}, "Mo": {"count": 10, "shortest_Å": 2.42, "mean_Å": 2.84}}, "charge_e": 0.81, "volume_Å³": 13.1, "moment_μB": 0.0}, "jump_Å": 2.51, "neighbours_left_behind": 6, "other_atoms_that_moved_over_1_Å": ["Mo 1.8"], "band": [[0.0, 0.0], [0.1, 0.4], [0.2, 0.8], [0.3, 0.88], [0.8, 1.38], [1.5, 0.74], [1.6, 0.82], [1.6, 1.12], [1.6, 1.1], [1.8, 1.04], [2.5, 0.48]], "other_bands'_tops_eV": ["1.43", "1.75 (unfinished)", "1.88 (unfinished)", "2.73 (unfinished)"], "moved_with_spin": false, "rise_in_the_cell's_pressure_from_start_to_top_GPa": 0.08}}, {"cell": 2, "solution_energy_eV": {"r²SCAN": 1.76, "PBEsol": 1.69, "RPBE": 1.73}, "barrier_eV": {"r²SCAN": 1.66, "PBEsol": 1.87, "RPBE": 1.63}, "top_over_the_element_eV": {"r²SCAN": 3.42, "PBEsol": 3.57, "RPBE": 3.36}, "end_over_start_eV": {"r²SCAN": 1.55, "PBEsol": 1.65, "RPBE": 1.51}, "log10_of_the_hop's_rate_per_s": {"100 °C": {"r²SCAN": -9.5, "PBEsol": -12.4, "RPBE": -9.2, "spread": 3.2}, "400 °C": {"r²SCAN": 0.7, "PBEsol": -0.9, "RPBE": 0.9, "spread": 1.8}}, "in_r²SCAN": {"start's_distance_from_the_void_Å": 2.4, "at_the_start": {"neighbours": {"C": {"count": 4, "shortest_Å": 2.15, "mean_Å": 2.35}, "Mo": {"count": 10, "shortest_Å": 2.54, "mean_Å": 2.87}}, "charge_e": 1.19, "volume_Å³": 12.1, "moment_μB": 0.0}, "host_atoms_displaced_over_1_Å_at_the_start": {"Mo": 2}, "rise_in_the_cell's_pressure_on_insertion_GPa": 3.73, "estimated_change_at_a_relaxed_volume_eV": {"solution_energy": -0.2, "barrier": -0.15}, "at_the_top": {"neighbours": {"C": {"count": 3, "shortest_Å": 2.05, "mean_Å": 2.15}, "Mo": {"count": 11, "shortest_Å": 2.56, "mean_Å": 3.03}}, "charge_e": 1.22, "volume_Å³": 12.8, "moment_μB": 0.0}, "moving_most_across_the_top": "the guest", "at_the_end": {"neighbours": {"C": {"count": 4, "shortest_Å": 2.05, "mean_Å": 2.25}, "Mo": {"count": 10, "shortest_Å": 2.54, "mean_Å": 2.96}}, "charge_e": 1.3, "volume_Å³": 12.0, "moment_μB": 0.0}, "jump_Å": 2.25, "neighbours_left_behind": 6, "other_atoms_that_moved_over_1_Å": ["C 1.3", "Mo 1.1"], "band": [[0.0, 0.0], [0.1, 0.04], [0.2, 0.41], [0.5, 0.51], [1.1, 1.1], [1.9, 1.63], [2.2, 1.4]], "other_bands'_tops_eV": ["1.83 (unfinished)", "1.84 (unfinished)", "2.18 (unfinished)", "3.69 (unfinished)", "3.90 (unfinished)"], "moved_with_spin": false, "rise_in_the_cell's_pressure_from_start_to_top_GPa": 1.19}}, {"cell": 3, "solution_energy_eV": {"r²SCAN": -0.15, "PBEsol": -0.33, "RPBE": -0.18}, "end_over_start_eV": {"PBEsol": 3.7, "RPBE": 3.37}, "log10_of_the_hop's_rate_per_s": {"100 °C": {"r²SCAN": -36.1, "PBEsol": -38.4, "RPBE": -33.9, "spread": 4.5}, "400 °C": {"r²SCAN": -14.0, "PBEsol": -15.3, "RPBE": -12.8, "spread": 2.5}}, "in_r²SCAN": {"start's_distance_from_the_void_Å": 0.8, "at_the_start": {"neighbours": {"C": {"count": 5, "shortest_Å": 2.16, "mean_Å": 2.28}, "Mo": {"count": 12, "shortest_Å": 2.74, "mean_Å": 3.15}}, "charge_e": 1.57, "volume_Å³": 12.6, "moment_μB": 0.0}, "host_atoms_displaced_over_1_Å_at_the_start": {"Mo": 2}, "rise_in_the_cell's_pressure_on_insertion_GPa": 3.86, "estimated_change_at_a_relaxed_volume_eV": {"solution_energy": -0.21, "barrier": -0.18}, "at_the_top": {"neighbours": {"C": {"count": 3, "shortest_Å": 2.18, "mean_Å": 2.39}, "Mo": {"count": 10, "shortest_Å": 2.64, "mean_Å": 3.06}}, "charge_e": 1.06, "volume_Å³": 14.9, "moment_μB": 0.0}, "moving_most_across_the_top": "Mo, 2.7 Å from the guest", "at_the_end": {"neighbours": {"C": {"count": 3, "shortest_Å": 2.22, "mean_Å": 2.43}, "Mo": {"count": 9, "shortest_Å": 2.66, "mean_Å": 3.0}}, "charge_e": 1.04, "volume_Å³": 15.1, "moment_μB": 0.0}, "jump_Å": 2.52, "neighbours_left_behind": 11, "other_atoms_that_moved_over_1_Å": ["Mo 1.2", "Mo 1.0"], "band": [[0.0, 0.0], [0.3, 0.33], [0.9, 1.51], [1.6, 2.51], [2.0, 2.56], [2.0, 2.5], [2.0, 2.85], [2.0, 2.95], [2.2, 3.34], [2.4, 3.72], [2.5, 3.61]], "other_bands'_tops_eV": ["4.05 (unfinished)", "4.27 (unfinished)", "7.24 (unfinished)"], "moved_with_spin": false, "rise_in_the_cell's_pressure_from_start_to_top_GPa": 1.36}}, {"cell": 3, "took_the_site_of_a_host_atom": "Mo", "solution_energy_eV": {"r²SCAN": -0.53, "PBEsol": -0.75, "RPBE": -0.45}, "barrier_eV": {"r²SCAN": 3.51, "PBEsol": 3.69, "RPBE": 3.4}, "top_over_the_element_eV": {"r²SCAN": 2.98, "PBEsol": 2.94, "RPBE": 2.95}, "end_over_start_eV": {"r²SCAN": 2.0, "PBEsol": 2.0, "RPBE": 1.9}, "log10_of_the_hop's_rate_per_s": {"100 °C": {"r²SCAN": -34.5, "PBEsol": -36.9, "RPBE": -33.0, "spread": 3.9}, "400 °C": {"r²SCAN": -13.1, "PBEsol": -14.4, "RPBE": -12.3, "spread": 2.1}}, "in_r²SCAN": {"start's_distance_from_the_void_Å": 2.0, "at_the_start": {"neighbours": {"C": {"count": 4, "shortest_Å": 2.32, "mean_Å": 2.43}, "Mo": {"count": 13, "shortest_Å": 2.71, "mean_Å": 3.08}}, "charge_e": 1.27, "volume_Å³": 13.6, "moment_μB": 0.0, "atoms_near": "C 0.21 2.08 1.01; C -1.75 -0.06 1.59; C -1.59 0.46 -1.72; C 2.54 -0.38 0.53; Mo -1.33 -1.74 -1.59; Mo 2.46 0.24 -1.43; Mo -0.11 0.08 2.96; Mo -1.48 2.44 -0.82; Mo 2.28 1.50 1.25; Mo 1.18 2.61 -0.98; Mo -3.08 0.05 -0.15; Mo 1.16 -1.82 -2.32; Mo -1.97 -2.09 1.36; Mo -1.78 1.99 1.77; Mo 0.21 0.93 -3.08; Mo 0.26 -3.25 0.46; Mo 1.97 -1.55 2.17"}, "host_atoms_displaced_over_1_Å_at_the_start": {"Mo": 2}, "rise_in_the_cell's_pressure_on_insertion_GPa": 2.41, "estimated_change_at_a_relaxed_volume_eV": {"solution_energy": -0.08, "barrier": -0.14}, "at_the_top": {"neighbours": {"C": {"count": 2, "shortest_Å": 2.25, "mean_Å": 2.48}, "Mo": {"count": 12, "shortest_Å": 2.63, "mean_Å": 3.06}}, "charge_e": 0.94, "volume_Å³": 15.0, "moment_μB": 0.0}, "moving_most_across_the_top": "Mo, 5.4 Å from the guest", "at_the_end": {"neighbours": {"C": {"count": 2, "shortest_Å": 2.27, "mean_Å": 2.29}, "Mo": {"count": 11, "shortest_Å": 2.58, "mean_Å": 2.9}}, "charge_e": 0.88, "volume_Å³": 13.5, "moment_μB": 0.0}, "jump_Å": 2.68, "neighbours_left_behind": 9, "other_atoms_that_moved_over_1_Å": ["Mo 2.9", "Mo 2.4", "Mo 2.0", "Mo 1.6"], "band": [[0.0, 0.0], [0.3, 0.59], [0.6, 1.92], [0.9, 3.0], [1.6, 3.6], [1.9, 2.77], [2.2, 2.79], [2.5, 2.05], [2.6, 1.67], [2.6, 2.4], [2.7, 2.04]], "band's_warnings": ["neb_end_point"], "other_bands'_tops_eV": ["4.03", "6.23 (unfinished)", "6.86 (unfinished)", "7.19 (unfinished)"], "moved_with_spin": false, "rise_in_the_cell's_pressure_from_start_to_top_GPa": 1.52}}], "run_times": ["a search for paths on the learned potential PET-MAD-S 1.6 (109 atoms): 3,260 s on 16 vCPUs (Intel Xeon).", "r²SCAN relaxations and elastic bands in our DFT code, for a guest in a void, 12 runs (109 atoms): 38 to 102 s each on one H100.", "searches for saddles and their ends with a learned potential, and not DFT, 6 runs (109 atoms): 63 to 147 s each on one shared H100.", "searches for lower electronic states, and single points in r²SCAN, PBEsol and RPBE, in our DFT code, 8 runs (108 to 109 atoms): 29 to 84 s each on one H100.", "r²SCAN relaxation of an element's crystal in our DFT code (1 atoms): 9 s on 8 vCPUs (AMD EPYC).", "PBEsol relaxation of an element's crystal in our DFT code (1 atoms): 7 s on 8 vCPUs (AMD EPYC).", "RPBE relaxation of an element's crystal in our DFT code (1 atoms): 6 s on 8 vCPUs (AMD EPYC).", "searches for lower electronic states, and single points in r²SCAN, PBEsol and RPBE, in our DFT code (108 atoms): 27 s on one H200."]}